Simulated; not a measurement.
{"formula": "Cs3GaTe3", "space_group": "C2/m", "property": "orbital make-up of the electronic states", "method": {"name": "r²SCAN+rVV10, with Löwdin's projections of the states", "program": "our DFT code", "known_error": "In our tests on 61 crystals, our DFT code and VASP agreed within 0.05 eV on a centre and 1 point on a share nine times in ten, but another choice of orbitals often changes a share by 10 to 60% of itself, and typically moves a centre by 0.1 eV, or by 0.3 for an early metal's d and 0.7 for a metal's p."}, "notes": ["Our DFT code projects the states on free atoms' orbitals, made orthogonal by Löwdin's method, and our own script averages over energy, so counts and shares are approximate.", "A shell's centre is the mean energy of the middle 80% of its filled states, over all its element's atoms, and its marks are the means around their 10% and 90% points. Its count includes its share of the bonds, so a formally empty shell has one too.", "Energies are from the valence-band top, and states are counted down to −17 eV. A shell may have gaps between its marks, so its centre is a mean and needn't be a level. Weight in a distant band can pull a mark far out, and the centre too.", "The shares of the highest filled and the lowest empty state are means over any states that are degenerate with them. Those within 0.3 eV can differ, since a flatter band nearby can outweigh that state.", "The rest of the states lies in shells that aren't named, such as most elements' outer s, or in no orbital, as between the atoms. Most metals' empty p shells aren't projected on, so their neighbours' counts and shares take in part of that weight.", "The empty d shell of Cs isn't projected on, so the other atoms' shares take in part of that weight.", "These states are calculated without spin–orbit coupling, which would split Cs 5p and Te 5p.", "The remaining notes are on the crystal's structure and ground state.", "The gap in r²SCAN+rVV10 is typically 20 to 30% too narrow, by our tests."], "values": {"filled_shells": {"Cs 5p": {"electrons_per_atom": 6.0, "centre_eV": -8.39, "lower_mark_eV": -8.8, "upper_mark_eV": -8.1}, "Ga 4s": {"electrons_per_atom": 1.1, "centre_eV": -6.25, "lower_mark_eV": -10.9, "upper_mark_eV": -4.7}, "Ga 4p": {"electrons_per_atom": 1.9, "centre_eV": null, "lower_mark_eV": null, "upper_mark_eV": -1.4}, "Te 5s": {"electrons_per_atom": 1.8, "centre_eV": -9.77, "lower_mark_eV": -10.8, "upper_mark_eV": -6.8}, "Te 5p": {"electrons_per_atom": 4.9, "centre_eV": -0.97, "lower_mark_eV": -3.3, "upper_mark_eV": -0.2}}, "shares_within_0.3_eV_of_the_valence_band_top_percent": {"Te 5p": 96, "the rest": 4}, "shares_within_0.3_eV_of_the_conduction_band_bottom_percent": {"Te 5p": 37, "Ga 4s": 29, "Ga 4p": 7, "Te 5s": 1, "the rest": 27}, "shares_of_the_highest_filled_state_percent": {"Te 5p": 97, "the rest": 2}, "shares_of_the_lowest_empty_state_percent": {"Te 5p": 33, "Ga 4s": 27, "Ga 4p": 9, "Te 5s": 1, "the rest": 30}}, "structure": {"cell": {"a": 10.095, "b": 14.409, "c": 9.101, "beta": 103.57}, "sites": [["Cs", "4g", 0, 0.1681, 0], ["Cs", "4h", 0, 0.2552, 0.5], ["Cs", "4i", 0.3908, 0, 0.1488], ["Ga", "4i", 0.1608, 0, 0.656], ["Te", "4i", 0.1089, 0, 0.3504], ["Te", "8j", 0.2137, 0.3527, 0.2187]], "relaxed_in": "r²SCAN+rVV10", "starting_structure": "a calculated one, made by putting other elements into a structure from the Materials Project or the Crystallography Open Database and relaxing it with the learned potential PET-OMat"}, "ground_state": {"method": "r²SCAN+rVV10", "program": "our DFT code", "energy_above_hull_meV_per_atom": 15, "magnetic_order": "none"}, "notes_on_the_results": {"notes": ["Part of Ga 4p lies far down, among the s bands, which pull its lower mark down to −10.0 eV, and can pull its centre too, which comes out at −4.07 eV, so neither is given as a value.", "The highest energy at which Cs 5p holds most of the states is −8.03 eV, and the next band begins 2.70 eV above that.", "The remaining notes are on the crystal's structure and ground state.", "The crystal lies 15 meV per atom above another structure of this formula, one built by analogy with a form of Cs₃AlTe₃, in space group P2_1/c."]}, "run_times": {"this_property": ["Our DFT code, r²SCAN+rVV10 single point with density of states (14 atoms, 3×3×3 k-mesh, 7×7×7 k-mesh for the density of states): 82 s on 16 vCPUs (Intel Xeon)."]}}